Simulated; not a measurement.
{"formula": "Hf4Fe5Al", "space_group": "P4/mmm", "property": "Bader charges", "method": {"name": "r²SCAN, with Bader's analysis of the density", "program": "our DFT code", "known_error": "In our tests on over 100 crystals, our DFT code's and VASP's mean charges of an element differed by 0.01 e in the median, and by about 0.3 e at most, in perchlorates, where our DFT code's match a calculation with all the electrons."}, "notes": ["A Bader charge is not an oxidation state: in a salt it's usually smaller, and in an alloy it also counts how the atoms share the space.", "Our own script averages the atoms' charges, and gives any maximum of the density on a bond between two like atoms of a non-metal or metalloid to those atoms.", "Electrons between the atoms, as in an electride, count as an atom's unless the density has a maximum there.", "The values leave out spin–orbit coupling.", "The remaining notes are on the crystal's structure and ground state.", "r²SCAN puts the magnetic metals Cr, Fe and Co too low in energy beside many of their compounds, so one that has been made can seem unstable, most of all where that element is among its competing phases.", "r²SCAN can give a metal moments that are too large, or that the real one lacks, and can choose the wrong order."], "values": {"mean_charges_e": {"Hf": 1.26, "Fe": -1.29, "Al": 1.4}, "mean_basin_volumes_Å3": {"Hf": 14.1, "Fe": 17.2, "Al": 7.8}}, "structure": {"cell": {"a": 3.161, "c": 15.046}, "sites": [["Hf", "2g", 0, 0, 0.103], ["Hf", "2g", 0, 0, 0.309], ["Fe", "1c", 0.5, 0.5, 0], ["Fe", "2h", 0.5, 0.5, 0.2075], ["Fe", "2h", 0.5, 0.5, 0.4202], ["Al", "1b", 0, 0, 0.5]], "relaxed_in": "r²SCAN", "starting_structure": "a calculated one from the Alexandria database"}, "ground_state": {"method": "r²SCAN", "program": "our DFT code", "energy_above_hull_meV_per_atom": 153, "magnetic_order": "ferrimagnetic"}, "run_times": {"this_property": ["Our DFT code, r²SCAN single point with Bader charges (10 atoms, 576 k-points, spin-polarised): 3.9 min on 4 vCPUs (Intel Xeon)."]}}